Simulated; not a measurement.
{"formula": "RaEu2PdO5", "space_group": "P4/mbm", "property": "refractive index and optical absorption", "method": {"name": "r²SCAN by independent particles, moved to HSE06's gap, without excitons, local fields, phonons or spin–orbit coupling", "program": "dft", "known_error": "We have no test on magnets, and in our tests on 54 other crystals with direct gaps over 1.2 eV, it missed the refractive index measured below the gap by 3% on average."}, "notes": ["Spin–orbit coupling, which is left out, splits a partly filled f shell, and may change the gap and this spectrum markedly.", "The onsets share the error of HSE06's gap. We have no test on trivalent europium, whose empty 4f level may set the gap, and in our tests on three chalcogenides of divalent europium, whose gaps start from 4f levels, HSE06 was 1 to 1.5 eV narrower than the measured gap.", "Coordinates of k are in the reciprocal axes of the conventional cell.", "The remaining notes are on the crystal's structure and ground state.", "Nearly all the compounds of Ra from which the hull is built are copies of like elements' compounds, so a missing competing phase is likelier than usual.", "r²SCAN puts Eu's filled 4f levels too high, which narrows the gap of a compound of divalent Eu or closes it, and its volume can be 5% too small. It also binds trivalent Eu too weakly, by about 0.6 eV for each Eu atom beyond its usual error, in our test against measurement.", "Beside the open 4f shell of trivalent Ce, Eu or Yb, the gap in r²SCAN usually opens at the 4f levels, and was 4 to 8 times too narrow in our tests on five oxides.", "r²SCAN can choose the wrong magnetic order, or give one to a crystal that really has none."], "caution": "Some of these results are doubtful; see the notes after them.", "values": {"refractive_index_at_long_wavelengths": 2.55, "electronic_permittivity": 6.53, "refractive_index_at_589_nm": 3.26, "refractive_index_at_589_nm_by_polarisation": {"across c": 3.2, "along c": 3.37}, "birefringence_at_long_wavelengths": 0.111, "birefringence_at_589_nm": 0.268, "abbe_number": null, "onset_of_direct_absorption_at_1_per_μm_eV": 2.32, "onset_above_band_gap_eV": 0.04, "onset_of_direct_absorption_at_10_per_μm_eV": 2.34, "direct_absorption_at_589_nm_per_μm": 0, "efficiency_of_an_ideal_solar_cell_0.5_μm_thick_by_direct_absorption_percent": 15.7}, "structure": {"cell": {"a": 6.711, "c": 5.933}, "sites": [["Ra", "2a", 0, 0, 0], ["Eu", "4h", 0.1743, 0.6743, 0.5], ["Pd", "2d", 0, 0.5, 0], ["O", "2b", 0, 0, 0.5], ["O", "8k", 0.3603, 0.8603, 0.253]], "relaxed_in": "r²SCAN", "starting_structure": "a guess, made by putting other elements into another crystal's structure, with its cell estimated from like compounds, by learned potentials and a fit to DFT's volumes"}, "ground_state": {"method": "r²SCAN", "program": "dft", "energy_above_hull_meV_per_atom": 0, "magnetic_order": "ferromagnetic", "kind_of_order_is_decided_in_this_method": false}, "notes_on_the_results": {"notes": ["Every transition is moved up by 2.16 eV, which makes the least direct gap 2.32 eV, as in HSE06. The band gap in HSE06 is 2.28 eV, and without phonons nothing is absorbed between the two.", "The transition across r²SCAN's least direct gap, at a point near k = (0.47, 0.3, 0.5), is forbidden or nearly so: its Kane energy 2|p|²/m is under 0.01 eV. No transition at that point up to 3.0 eV higher has a mean Kane energy of 1 eV. But absorption is strong just above that gap, so the transition across the least direct gap doesn't describe the edge.", "Up to 9 eV, the mean ε₂, smoothed by 0.1 eV, has peaks of 15 at 2.6 eV, 2.0 at 5.4 eV, 4.9 at 7.0 eV and 5.9 at 7.8 eV.", "The mean index rises by 0.4835 from 656 to 486 nm, for an Abbe number of 4.7, which doesn't count, since the crystal absorbs at or near those wavelengths.", "Sunlight (AM1.5G) offers 9.3 mA/cm² above the band gap of 2.28 eV, of which a film 500 nm thick on a mirror, with no reflection at its front, absorbs 8.6. With only the radiative loss of a perfect absorber with that gap, a film's efficiency would be 15.7%. That is as uncertain as the absorption near the edge.", "The shift exceeds the gap that it corrects, so the strength of the absorption near the edge is uncertain. Where that absorption is strong, the index is uncertain too, even at long wavelengths. In a magnet one shift for all transitions is crude, and those within an ion's own shell, which colour many such crystals, are missing. Its magnetic order, with its orbitals, has less symmetry than the given structure, and so adds to any difference between polarisations. Domains, or warmth, would average that part out. r²SCAN misplaces the f levels of Eu, so the transitions from or to them are unreliable.", "The order of its spins splits polarisations that the given structure makes alike, so the spread of the onsets is unsure, and the birefringence may owe something to that order.", "The remaining notes are on the crystal's structure and ground state.", "Its Eu has a moment of about 6 μB, which marks it as trivalent, or nearly so. The real trivalent ion has no moment in its ground state, since its orbital moment, which is left out here, cancels its spin. r²SCAN also puts its one empty majority-spin 4f level at or just above the Fermi level, which closes any real gap or makes it far too narrow.", "The magnetic order is undecided, since the states that were compared may fill their orbitals differently.", "A distortion to a lower symmetry shifts atoms by up to 0.08 Å, which is averaged out in the structure that is given."]}, "run_times": {"this_property": ["HSE06 single point with band energies (18 atoms, 3×3×3 k-mesh, bands at 12 k-points, spin-polarised): 3.5 min on 32 vCPUs (Intel Xeon).", "r²SCAN single point with independent-particle optics, 2 runs (18 atoms, 160 k-points, spin-polarised): 5.5 min (1 k-point for the optics, 90 empty bands) and 34 min (125 empty bands, k·p interpolation between the k-points) on 16 vCPUs (Intel Xeon).", "Together these used 12 vCPU-hours."]}}